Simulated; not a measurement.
{"material": "amorphous Si₃₆B₃₅Al₂₉ oxide", "nominal_atomic_percent": {"Al": 10.82, "B": 13.06, "O": 62.69, "Si": 13.43}, "how_its_cells_were_made": "The learned potential PET-MAD-S 1.6 cooled 6 melts of about 100 atoms (starting temperature 4200 to 4400 K) at 120 K/ps, with its pressure corrected to DFT's, to 45% of their starting temperature, and then to 300 K in a few ps. VASP, in r²SCAN+rVV10 without spin, then relaxed each glass's atoms and volume at 0 K. Springs kept the hot anions from pairing. So fast a quench leaves more disorder than a real glass has, and the composition may really crystallise or unmix.", "cell": "Number 4 of 6. One cell's values scatter about the glass's.", "atoms_in_the_cell": {"Al": 11, "B": 13, "O": 64, "Si": 14}, "structure": {"method": "A learned potential's quench, last relaxed in r²SCAN+rVV10 by our DFT code.", "cubic_cell_side_angstrom": 11.126, "positions_angstrom": {"Al": [[10.21, 7.68, 7.93], [6.74, 6.59, 8.62], [4.92, 0.78, 10.3], [4.95, 9.3, 0.09], [7.43, 5.0, 11.12], [2.56, 3.41, 5.94], [1.17, 1.15, 1.65], [4.57, 6.18, 10.77], [0.36, 5.96, 5.28], [7.45, 2.1, 4.8], [5.68, 2.79, 1.87]], "B": [[10.78, 9.88, 1.78], [1.51, 9.41, 7.73], [9.1, 6.72, 10.0], [9.5, 5.61, 3.88], [8.53, 9.86, 7.25], [7.44, 4.28, 2.87], [5.67, 0.31, 6.42], [4.48, 6.58, 2.5], [6.57, 2.61, 10.09], [10.67, 8.27, 0.01], [7.0, 1.81, 7.79], [1.21, 6.65, 11.09], [8.35, 10.67, 4.91]], "O": [[9.21, 8.75, 7.05], [2.89, 3.38, 4.25], [6.27, 6.07, 10.31], [5.85, 5.6, 7.54], [0.29, 7.36, 0.68], [5.57, 10.64, 7.5], [7.9, 0.58, 4.16], [2.72, 9.29, 8.44], [4.05, 3.39, 1.91], [3.46, 7.08, 3.26], [10.25, 3.64, 7.71], [8.54, 6.57, 8.75], [1.61, 7.11, 5.08], [8.13, 10.73, 6.27], [3.74, 8.76, 5.31], [5.9, 8.7, 1.35], [3.51, 1.08, 9.43], [7.42, 3.6, 10.09], [8.98, 9.58, 4.45], [1.27, 2.85, 2.11], [8.72, 2.93, 5.6], [10.69, 6.17, 7.01], [10.47, 9.53, 0.43], [7.98, 10.18, 8.51], [8.85, 6.0, 11.09], [6.14, 8.99, 4.05], [10.56, 1.25, 6.64], [8.3, 1.99, 7.93], [5.81, 6.65, 2.94], [6.22, 1.81, 8.96], [8.36, 5.16, 3.26], [4.21, 6.14, 1.28], [0.64, 8.4, 7.89], [3.49, 6.76, 8.01], [6.82, 3.22, 3.54], [8.08, 8.02, 2.54], [4.01, 10.08, 3.1], [9.65, 6.98, 4.29], [1.81, 7.32, 10.06], [10.63, 8.84, 2.67], [0.02, 11.1, 2.17], [5.83, 2.13, 0.04], [2.02, 1.85, 6.42], [3.65, 4.98, 9.96], [1.14, 4.53, 6.18], [4.12, 6.2, 5.59], [1.28, 10.48, 6.92], [5.79, 10.32, 10.0], [6.92, 4.24, 1.55], [0.93, 1.18, 8.75], [1.97, 2.97, 10.35], [10.04, 7.78, 9.93], [4.26, 10.88, 0.64], [5.5, 1.15, 2.49], [10.57, 4.9, 4.21], [2.86, 1.14, 2.53], [6.23, 8.23, 8.43], [6.37, 1.57, 6.51], [4.19, 7.97, 10.29], [5.12, 11.11, 5.24], [1.58, 0.6, 0.09], [1.16, 4.91, 8.83], [3.69, 4.13, 7.05], [1.42, 5.34, 0.21]], "Si": [[6.49, 8.1, 2.72], [2.12, 4.52, 10.1], [0.97, 0.92, 7.15], [2.02, 1.41, 9.92], [4.74, 9.7, 4.49], [4.3, 5.61, 7.1], [2.76, 2.9, 2.74], [9.51, 2.45, 6.9], [6.42, 9.78, 8.58], [0.26, 4.75, 7.54], [4.21, 0.27, 2.21], [9.34, 8.38, 3.49], [2.99, 7.83, 9.09], [3.18, 7.27, 4.84]]}}, "density": {"method": "The volume that VASP's r²SCAN+rVV10 gave after the learned potential's quench.", "known_error": "It was 4% from the measured density (root mean square) in 45 oxide glasses and dense films.", "g_per_cm3": 2.24}, "thermal_conductivity": {"method": "Calculated by the harmonic theory of Allen and Feldman, in r²SCAN+rVV10 without spin, by our plane-wave PAW DFT code. That relaxed the cell's atoms again at its volume, to 0.003 eV/Å, and found its force constants by perturbation theory, at 500 eV and Γ. They were interpolated to 4×4×4 wavevectors, with the long-ranged forces of the Born charges. A mode's diffusivity sums its couplings to the others by the heat flux, and we gave that sum's delta function a Gaussian's standard deviation of 1.6 meV, which is four spacings of the lower half of the modes. The modes have Bose–Einstein statistics, and the structure is frozen at every temperature. Anharmonicity, the long free paths of sound waves, any electrons' heat and a film's interfaces are left out.", "known_error": "It usually reads low, and it failed its check on films. For about 55 bulk oxide glasses at room temperature, it gave a median 0.8 of the measured value, and 0.65 to 1.1 for eight in ten. About a quarter of those were measured as diffusivities, which we multiplied by our own heat capacities. For 19 oxide and nitride films the median was 0.8 too, but that range was 0.5 to 1.6, and it predicted the changes between one laboratory's films no better than assuming none. In–Zn and In–Ga–Zn oxides read 0.45 to 0.75, and no oxide of Hf or Zr could be checked. Other temperatures are nearly unchecked, and the cold values can be much lower still, as Si₃N₄'s was at 100 K.", "at_300_k_w_per_m_k": 0.778, "along_x_y_and_z_at_300_k_w_per_m_k": [0.713, 0.841, 0.779], "by_temperature_w_per_m_k": {"100 K": 0.382, "150 K": 0.53, "200 K": 0.638, "250 K": 0.718, "300 K": 0.778, "400 K": 0.862, "500 K": 0.916, "600 K": 0.951}}, "dielectric_response": {"method": "Perturbation theory in r²SCAN+rVV10 by our DFT code, on a shifted 2×2×2 mesh, with the ions' part from the harmonic modes at Γ. One soft mode can dominate that part in a cell.", "known_error": "These weren't themselves checked against measurements. In 356 oxide cells both constants were a median 2% above those of a method in VASP, whose static constant erred by about 25% against measured oxides. That one was 1.6 to 1.8 times too high for five of nine films with much La or Zr, and only 0.4 to 0.6 of the four highest measured constants, those of Nb₂O₅, SrTa₂O₆, LaLuO₃ and a bismuth borate.", "electronic_dielectric_constant": 2.24, "static_dielectric_constant": 4.53, "mean_born_charges_e": {"Al": 2.72, "B": 2.15, "O": -1.59, "Si": 3.15}}, "run_times": ["r²SCAN+rVV10 relaxation, perturbation theory with a field and Allen–Feldman sums in our DFT code (102 atoms): 398 s on 16 vCPUs (AMD EPYC)."]}